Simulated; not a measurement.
{"formula": "Sr2CrPuO6", "space_group": "P-1", "property": "Bader charges", "method": {"name": "r²SCAN+U (U = 1 eV on Cr and 1 eV on Pu), with Bader's analysis of the density", "program": "our DFT code", "known_error": "In our tests on over 100 crystals, our DFT code's and VASP's mean charges of an element differed by 0.01 e in the median, and by about 0.3 e at most, in perchlorates, where our DFT code's match a calculation with all the electrons."}, "notes": ["A Bader charge is not an oxidation state: in a salt it's usually smaller, and in an alloy it also counts how the atoms share the space.", "Our own script averages the atoms' charges, and gives any maximum of the density on a bond between two like atoms of a non-metal or metalloid to those atoms.", "The values leave out spin–orbit coupling.", "The remaining notes are on the crystal's structure and ground state.", "An order of f orbitals can distort a crystal far more here than it really does.", "In our tests on oxides, the gap in r²SCAN with a U missed measured ones by 0.5 eV on average, and was about as often too wide as too narrow.", "r²SCAN+U can choose the wrong magnetic order, or give one to a crystal that really has none."], "caution": "The crystal's structure or ground state is in some doubt; see the notes after the results.", "structure": {"cell": {"a": 5.678, "b": 5.693, "c": 5.74, "alpha": 119.19, "beta": 119.58, "gamma": 90.12}, "sites": [["Sr", "2i", 0.2475, 0.7583, 0.5023], ["Cr", "1a", 0, 0, 0], ["Pu", "1e", 0.5, 0.5, 0], ["O", "2i", 0.2116, 0.3118, 0.0391], ["O", "2i", 0.2171, 0.2162, 0.4812], ["O", "2i", 0.294, 0.8094, 0.0014]], "relaxed_in": "r²SCAN+U (U = 1 eV on Cr and 1 eV on Pu)", "starting_structure": "a calculated one from the Alexandria database"}, "values": {"mean_charges_e": {"Sr": 1.62, "Cr": 1.9, "Pu": 2.5, "O": -1.27}, "mean_basin_volumes_Å3": {"Sr": 16.3, "Cr": 7.6, "Pu": 14.2, "O": 13.2}}, "ground_state": {"method": "r²SCAN+U", "program": "our DFT code", "energy_above_hull_meV_per_atom": 28, "magnetic_order": "antiferromagnetic"}, "notes_on_the_results": {"notes": ["The remaining notes are on the crystal's structure and ground state.", "The crystal's relaxation began in space group C2/m with 10 atoms in the primitive cell, and didn't keep that symmetry.", "The ground state's moments on plutonium are the spins alone, without the orbital moments that spin–orbit coupling brings. The real moments on plutonium, and their order, may be quite different, or they may vanish.", "Against the structure on which the magnetic orders were first compared, the lowest one's relaxation strains the crystal by up to 1.4% and shifts atoms by up to 0.18 Å."]}, "run_times": {"this_property": ["Our DFT code, r²SCAN+U single point with Bader charges (20 atoms, 192 k-points, spin-polarised): 2.7 min on 16 vCPUs (Intel Xeon)."]}}